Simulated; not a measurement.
{"material": "amorphous Si₆₁Ti₃₀Nb₉ oxide", "family": "optical oxide films and glasses", "design": {"base": "Si", "second": "Nb", "second_percent": 9, "third": "Ti", "third_percent": 30, "fourth": null, "fourth_percent": 0}, "nominal_atomic_percent": {"Nb": 2.96, "O": 67.16, "Si": 20.03, "Ti": 9.85}, "method": "One cell of this glass, which learned potentials quenched from the melt and DFT then relaxed. One cell's values scatter about the glass's. Springs kept the hot anions from pairing. So fast a quench leaves more disorder than a real glass has, and the composition may really crystallise or unmix. VASP then calculated the cells in r²SCAN+rVV10 at one k-point, without spin. A learned potential proposes how the ions follow a strain or a field, and directions in which it slides are pinned. That can leave one cell's modulus a fifth too high. The moduli are Voigt's averages, an upper bound. Neighbours are counted within 1.32 times the cation's usual distance to its three nearest anions, and their means are over the cations. The mean bond length averages each kind of bond's median. The formation energy is from the elements' crystals and molecules, with no correction. The electrons' responses are plain r²SCAN's. The spectrum is of independent electrons on a finer mesh, with the empty bands raised by HSE06's shift. Tauc's line is fitted where α is 30,000 to 200,000 per cm, and no gap is given where it ends well below the cells' lowest transitions. The index is at 633 nm, from ε∞ in a finite field, with that spectrum's dispersion.", "check_against_measurements": {"summary": "Against measurements on dense films and bulk glasses of oxides and oxynitrides, this method's mean error, and its root-mean-square error in a change, were: density 1% low and 5% (45 cases); Young's modulus 18% low and 21% (29 cases); index 1% high and 3% (34 cases); dielectric constant κ 3% low and 37% (76 cases); Tauc gap 13% low and 23% (31 cases, and 1 with no value). Over amorphous materials of all sorts, they were 1% high and 2% for 50 bond lengths, and 1% high and 13% for 53 coordination numbers. No formation energy or thermal conductivity was compared.", "properties": {"density": {"bar": "met", "least_change_taken_as_resolved": "12%"}, "Young's modulus": {"bar": "missed, with an error in a change of 21% (23% among films), against a bar of 11% and 64% for predicting no change", "least_change_taken_as_resolved": "26%"}, "refractive index": {"bar": "missed, with an error in a change of 4.1% among films, against a bar of 3.5% and 19% for predicting no change", "least_change_taken_as_resolved": "7%"}, "dielectric constant κ": {"bar": "missed, with an error in a change of 37% (45% among films), against a bar of 15% and 90% for predicting no change", "least_change_taken_as_resolved": "57%"}, "Tauc gap": {"bar": "missed, with an error in a change of 23%, against a bar of 9% and 39% for predicting no change", "least_change_taken_as_resolved": "26%"}, "mean bond length": {"bar": "missed, with an error in a change of 2.7% among films, against a bar of 2% and 22% for predicting no change", "least_change_taken_as_resolved": "4%"}, "mean coordination number": {"bar": "missed, with an error in a change of 13% (15% among films), against a bar of 10% and 69% for predicting no change", "least_change_taken_as_resolved": "17%"}}}, "atoms_in_the_cell": {"Nb": 4, "O": 66, "Si": 19, "Ti": 9}, "density_g_per_cm3": 2.74, "youngs_modulus_gpa": 59.761, "mean_coordination": 4.25, "mean_bond_length_angstrom": 1.727, "formation_energy_ev_per_atom": -3.007, "static_dielectric_constant": 7.028, "refractive_index": 1.723, "tauc_gap_ev": 4.528, "bulk_modulus_gpa": 39.542, "shear_modulus_gpa": 23.941, "electronic_dielectric_constant": 2.877, "hse06_gap_between_levels_at_gamma_ev": 4.219, "failures": [], "structure_from_the_learned_potential": {"cubic_cell_side_angstrom": 11.31, "positions_angstrom": {"Nb": [[7.668, 10.844, 4.35], [7.796, 5.869, 10.34], [5.651, 1.125, 0.31], [3.288, 6.764, 1.904]], "O": [[1.793, 9.604, 4.705], [10.345, 3.201, 3.08], [4.919, 3.949, 4.398], [5.905, 11.109, 9.871], [3.242, 8.692, 1.856], [8.568, 7.292, 0.001], [2.695, 3.742, 10.975], [5.142, 11.309, 7.212], [0.008, 5.098, 4.634], [10.892, 8.677, 8.543], [1.116, 2.686, 6.503], [6.935, 6.705, 8.917], [2.746, 11.098, 2.831], [4.313, 4.889, 1.513], [3.547, 2.118, 5.641], [9.056, 7.777, 7.026], [8.205, 9.793, 10.525], [6.926, 8.771, 1.267], [1.11, 10.239, 7.097], [0.606, 10.9, 9.709], [2.966, 8.313, 6.632], [5.49, 2.188, 1.934], [2.145, 10.611, 0.402], [0.328, 7.911, 6.166], [10.771, 6.013, 7.814], [10.61, 0.85, 7.263], [6.331, 9.684, 3.811], [9.587, 0.985, 9.942], [0.445, 4.25, 1.089], [0.524, 2.238, 10.727], [8.905, 11.258, 3.022], [4.672, 10.914, 1.055], [10.569, 0.49, 0.998], [7.441, 0.962, 0.135], [10.501, 3.361, 8.111], [2.783, 6.635, 0.182], [6.588, 4.832, 11.125], [1.329, 0.996, 4.556], [8.905, 10.32, 8.147], [7.457, 1.252, 8.269], [2.022, 3.591, 4.168], [2.408, 6.401, 8.322], [3.69, 4.572, 6.718], [9.598, 2.874, 0.558], [5.001, 7.04, 2.823], [6.725, 8.93, 7.555], [3.242, 10.921, 9.317], [8.791, 4.879, 4.414], [9.226, 4.908, 9.661], [5.07, 2.534, 10.559], [4.448, 5.651, 9.826], [4.755, 8.332, 9.017], [2.188, 8.665, 9.948], [9.575, 9.333, 1.436], [8.428, 9.844, 5.675], [6.961, 4.613, 2.592], [0.097, 10.486, 3.042], [0.547, 4.767, 9.858], [7.038, 1.012, 5.183], [5.751, 2.997, 6.754], [9.991, 2.87, 5.626], [7.852, 7.029, 3.224], [2.383, 6.148, 5.187], [9.342, 5.235, 1.816], [1.884, 5.915, 2.793], [5.196, 6.796, 6.87]], "Si": [[2.004, 10.251, 10.151], [8.357, 8.843, 0.465], [10.154, 10.713, 2.079], [10.652, 7.572, 7.41], [10.14, 3.988, 4.493], [5.888, 7.594, 8.045], [10.882, 2.366, 6.904], [10.267, 3.898, 1.617], [1.575, 5.16, 4.239], [4.46, 3.462, 5.897], [8.247, 5.472, 3.018], [3.248, 10.302, 1.531], [8.3, 9.186, 7.19], [2.001, 2.311, 5.208], [10.401, 1.621, 11.174], [1.476, 10.884, 3.805], [10.633, 4.777, 8.823], [1.101, 3.743, 10.985], [1.587, 8.981, 6.182]], "Ti": [[4.441, 4.303, 10.931], [3.342, 6.415, 6.719], [4.805, 10.347, 8.703], [8.012, 0.13, 9.688], [3.192, 7.163, 9.682], [11.009, 10.559, 8.193], [6.438, 8.085, 2.84], [5.369, 3.856, 2.678], [6.344, 1.327, 6.928]]}}, "structure_relaxed_by_dft": {"cubic_cell_side_angstrom": 11.318, "positions_angstrom": {"Nb": [[7.647, 10.841, 4.35], [7.796, 5.846, 10.36], [5.625, 1.145, 0.249], [3.303, 6.757, 1.889]], "O": [[1.771, 9.629, 4.74], [10.335, 3.212, 3.116], [4.932, 3.951, 4.388], [5.9, 11.078, 9.871], [3.322, 8.695, 1.873], [8.505, 7.281, 0.032], [2.716, 3.735, 11.03], [5.108, 11.28, 7.232], [0.023, 5.123, 4.64], [10.905, 8.69, 8.582], [1.134, 2.682, 6.503], [6.946, 6.699, 8.941], [2.749, 11.082, 2.844], [4.319, 4.911, 1.488], [3.555, 2.114, 5.624], [9.104, 7.784, 7.018], [8.231, 9.8, 10.523], [6.886, 8.828, 1.242], [1.126, 10.246, 7.158], [0.583, 10.92, 9.748], [3.009, 8.344, 6.656], [5.48, 2.251, 1.842], [2.122, 10.548, 0.423], [0.379, 7.907, 6.224], [10.808, 6.021, 7.867], [10.624, 0.861, 7.277], [6.316, 9.672, 3.826], [9.587, 0.999, 9.936], [0.453, 4.222, 1.129], [0.533, 2.229, 10.759], [8.895, 11.252, 3.024], [4.647, 10.966, 1.03], [10.549, 0.456, 0.981], [7.423, 0.983, 0.087], [10.568, 3.362, 8.161], [2.767, 6.669, 0.171], [6.573, 4.806, 11.139], [1.324, 1.012, 4.533], [8.925, 10.319, 8.143], [7.441, 1.217, 8.257], [2.036, 3.613, 4.171], [2.422, 6.391, 8.311], [3.665, 4.575, 6.69], [9.607, 2.857, 0.578], [5.036, 6.986, 2.781], [6.755, 8.905, 7.538], [3.233, 10.997, 9.368], [8.799, 4.931, 4.413], [9.258, 4.915, 9.705], [5.058, 2.516, 10.449], [4.441, 5.649, 9.835], [4.779, 8.326, 9.03], [2.215, 8.695, 9.878], [9.56, 9.317, 1.445], [8.436, 9.851, 5.669], [6.968, 4.633, 2.584], [0.097, 10.484, 3.031], [0.576, 4.777, 9.915], [6.97, 0.987, 5.185], [5.736, 2.996, 6.777], [10.002, 2.934, 5.678], [7.867, 7.071, 3.158], [2.416, 6.19, 5.151], [9.354, 5.233, 1.809], [1.891, 5.916, 2.769], [5.206, 6.782, 6.886]], "Si": [[1.996, 10.272, 10.161], [8.338, 8.848, 0.468], [10.145, 10.701, 2.081], [10.686, 7.576, 7.451], [10.142, 4.027, 4.519], [5.91, 7.59, 8.054], [10.909, 2.382, 6.929], [10.272, 3.884, 1.639], [1.587, 5.184, 4.23], [4.463, 3.465, 5.886], [8.255, 5.502, 3.004], [3.255, 10.298, 1.538], [8.326, 9.184, 7.181], [2.005, 2.319, 5.196], [10.408, 1.61, 11.184], [1.467, 10.891, 3.809], [10.672, 4.782, 8.873], [1.12, 3.731, 11.032], [1.612, 9.005, 6.223]], "Ti": [[4.467, 4.284, 10.922], [3.354, 6.427, 6.705], [4.762, 10.343, 8.729], [8.01, 0.132, 9.697], [3.188, 7.166, 9.676], [11.007, 10.581, 8.224], [6.422, 8.1, 2.809], [5.37, 3.883, 2.654], [6.298, 1.307, 6.94]]}}, "run_times": ["melt and quench on the learned potential PET-MAD-S 1.6, 6 runs (97 to 104 atoms): 6,606 to 7,004 s each on 4 vCPUs (AMD EPYC).", "r²SCAN+rVV10 relaxation in VASP, 6 runs (97 to 104 atoms): 339 to 2,390 s each on 16 vCPUs (AMD EPYC, Intel Xeon).", "r²SCAN response to a field in VASP, 4 runs (97 to 98 atoms): 1,166 to 3,237 s each on 16 vCPUs (AMD EPYC, Intel Xeon).", "r²SCAN+rVV10 force constants in VASP, 4 runs (97 to 98 atoms): 505 to 944 s each on 16 vCPUs (AMD EPYC, Intel Xeon).", "r²SCAN+rVV10 elastic constants in VASP, 6 runs (97 to 104 atoms): 794 to 1,417 s each on 16 vCPUs (AMD EPYC, Intel Xeon).", "HSE06 levels in VASP, 4 runs (97 to 98 atoms): 190 to 211 s each on 16 vCPUs (AMD EPYC, Intel Xeon).", "r²SCAN optical spectrum in VASP, 4 runs (97 to 98 atoms): 462 to 816 s each on 16 vCPUs (AMD EPYC, Intel Xeon).", "r²SCAN response to a field in VASP (again, by damped steps, as the Born charges had missed their sum rule), 2 runs (97 to 98 atoms): 2,424 to 2,597 s each on 16 vCPUs (AMD EPYC)."]}